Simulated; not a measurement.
{"formula": "WB", "space_group": "I4_1/amd", "property": "the elastic constants, and the bulk, shear and Young's moduli", "method": {"name": "small strains, starting from the crystal as relaxed in revPBE", "program": "our DFT code", "run_in": "revPBE", "as_run": ["Our DFT code strained the relaxed crystal, in revPBE."], "in_general": "The cell is strained slightly along each independent direction, its atoms are relaxed, and the elastic constants are read from the stresses, in the ground state's own method and magnetic order. The moduli are Hill's means for a dense polycrystal at 0 K. They say how a perfect crystal gives at first, and nothing of when it yields or breaks. Our DFT code, VASP or ABINIT gives the forces and stresses, and our own scripts fit the constants to them. Outside our DFT code they also relax the atoms, and they correct VASP's stress for its cutoff."}, "notes": ["Our DFT code strained the relaxed crystal, in revPBE."], "structure": {"origin_choice": 2, "cell": {"a": 3.153, "c": 17.029}, "sites": [["W", "8e", 0, 0.25, 0.0719], ["B", "8e", 0, 0.25, 0.2188]], "relaxed_in": "revPBE", "starting_structure": "a measured one from the Crystallography Open Database"}, "values": {"bulk_modulus_in_GPa": 335, "shear_modulus_in_GPa": 198, "Young's_modulus_in_GPa": 496}, "notes_on_the_results": {"notes": ["Elastic constants in GPa (atoms relaxed under strains of about 2%, x along a and y in the plane of a and b): C₁₁ = 545, C₁₂ = 229, C₁₃ = 228, C₃₃ = 554, C₄₄ = 220, C₆₆ = 245.", "A polycrystal, by Hill's mean: bulk modulus 335 GPa, shear modulus 198 GPa, Young's modulus 496 GPa, Poisson's ratio 0.25."]}, "run_times": {"this_calculation": ["Our DFT code, revPBE relaxation in a fixed cell for the elastic constants, 4 runs (8 atoms, 21×21×21 k-mesh): from 41 s (4 steps) to 3.1 min (5 steps) on 16 vCPUs, summing to 6.3 min."]}}